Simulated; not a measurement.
{"formula": "LiTlF4", "space_group": "I4_1/a", "property": "orbital make-up of the electronic states", "method": {"name": "r²SCAN, with Löwdin's projections of the states", "program": "our DFT code", "known_error": "In our tests on 61 crystals, our DFT code and VASP agreed within 0.05 eV on a centre and 1 point on a share nine times in ten, but another choice of orbitals often changes a share by 10 to 60% of itself, and typically moves a centre by 0.1 eV, or by 0.3 for an early metal's d and 0.7 for a metal's p."}, "notes": ["Our DFT code projects the states on free atoms' orbitals, made orthogonal by Löwdin's method, and our own script averages over energy, so counts and shares are approximate.", "A shell's centre is the mean energy of the middle 80% of its filled states, over all its element's atoms, and its marks are the means around their 10% and 90% points. Its count includes its share of the bonds, so a formally empty shell has one too.", "What a shell has below the lowest energy that is counted, as in the 2s bands of N, O and F, is left out, so its count can be short.", "Energies are from the valence-band top, and states are counted down to −12 eV, or −17 for Tl 6s. A shell may have gaps between its marks, so its centre is a mean and needn't be a level. Weight in a distant band can pull a mark far out, and the centre too.", "The shares of the highest filled and the lowest empty state are means over any states that are degenerate with them. Those within 0.3 eV can differ, since a flatter band nearby can outweigh that state.", "The rest of the states lies in shells that aren't named, such as most elements' outer s, or in no orbital, as between the atoms. Most metals' empty p shells aren't projected on, so their neighbours' counts and shares take in part of that weight.", "These states are calculated without spin–orbit coupling, which would split Tl 6p.", "The remaining notes are on the crystal's structure and ground state.", "The gap of a halide in r²SCAN is typically 25 to 35% too narrow, by our tests."], "values": {"filled_shells": {"Tl 6s": {"electrons_per_atom": 0.6, "centre_eV": -4.26, "lower_mark_eV": -4.7, "upper_mark_eV": -3.8}, "Tl 6p": {"electrons_per_atom": 0.5, "centre_eV": -2.26, "lower_mark_eV": -2.7, "upper_mark_eV": -1.3}, "F 2p": {"electrons_per_atom": 5.6, "centre_eV": -1.15, "lower_mark_eV": -3.2, "upper_mark_eV": -0.2}}, "shares_within_0.3_eV_of_the_valence_band_top_percent": {"F 2p": 97, "the rest": 3}, "shares_within_0.3_eV_of_the_conduction_band_bottom_percent": {"Tl 6s": 48, "F 2p": 24, "Tl 6p": 1, "the rest": 28}, "shares_of_the_highest_filled_state_percent": {"F 2p": 99, "the rest": 1}, "shares_of_the_lowest_empty_state_percent": {"Tl 6s": 48, "F 2p": 21, "the rest": 32}}, "structure": {"origin_choice": 2, "cell": {"a": 5.149, "c": 10.648}, "sites": [["Li", "4a", 0, 0.25, 0.125], ["Tl", "4b", 0, 0.25, 0.625], ["F", "16f", 0.1682, 0.0263, 0.7932]], "relaxed_in": "r²SCAN", "starting_structure": "a calculated one, made by putting other elements into a structure from the Materials Project or the Crystallography Open Database and relaxing it with the learned potential PET-OMat"}, "ground_state": {"method": "r²SCAN", "program": "our DFT code", "energy_above_hull_meV_per_atom": 0, "magnetic_order": "none"}, "run_times": {"this_property": ["Our DFT code, r²SCAN single point with density of states (12 atoms, 6×6×6 k-mesh, 12×12×12 k-mesh for the density of states): 15 s on 16 vCPUs (Intel Xeon)."]}}